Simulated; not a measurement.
{"formula": "Zr2Rh5Pt", "space_group": "Pbam", "property": "optical response and colour of a metal", "method": {"name": "r²SCAN", "program": "dft", "known_error": "In our tests on 21 metals, its reflectance near 633 nm missed the measured one by 4 percentage points in the median, but by 19 to 28 in copper, TiN and AuAl₂, and in an earlier test by 38 in VN."}, "notes": ["The spectrum is that of independent particles, without local fields or spin–orbit coupling. The free electrons' damping isn't calculated, but taken as 0.1 eV. The transitions between bands are smeared by 0.1 eV, and their lifetimes, which would smooth peaks and dips, are left out.", "A reflectance is a flat surface's at normal incidence, and the colour is that of its mirror reflection in daylight. They and ε are means over polarisations. The film is free-standing and has that mean ε, and the sunlight is AM1.5G. The sphere is far smaller than the wavelength, and a value for a range is a mean over photon energy. The dip is the lowest clear local minimum from 390 to 750 nm, and its place is only rough.", "The lowest plasmon is taken as the first energy at which ε₁ rises through zero with an ε₂ under 2, or under 5 if that zero is sharp. The strongest peak of energy loss can lie far higher. Over 8 eV ε₁ often grazes zero, so the plasmon can be many eV wide, and another zero could have counted. Its energy hasn't been tested against measurement."], "structure": {"cell": {"a": 5.562, "b": 11.133, "c": 3.959}, "sites": [["Zr", "4g", 0.2428, 0.1275, 0], ["Rh", "2b", 0, 0, 0.5], ["Rh", "4g", 0.2475, 0.3747, 0], ["Rh", "4h", 0.0044, 0.7505, 0.5], ["Pt", "2d", 0, 0.5, 0.5]], "relaxed_in": "r²SCAN", "starting_structure": "a guess, made by putting other elements into another crystal's structure, and relaxing or resizing it with learned potentials"}, "values": {"unscreened_plasma_energy_of_free_electrons_eV": 5.38, "least_unscreened_plasma_energy_over_polarisations_eV": 5.23, "polarisation_of_plasmon_and_onset": "none, as they are those of the mean ε", "lowest_plasmon_eV": 9.93, "interband_onset_eV": null, "reflectance_percent": {"450 nm": 56, "550 nm": 47, "633 nm": 54, "650 nm": 58}, "permittivity_at_633_nm": {"ε1": -2.4, "ε2": 17}, "dip_in_reflectance": {"wavelength_nm": 580, "reflectance_percent": 43}, "interband_ε2": {"0.5 eV": 18, "0.75 eV": 33, "1 eV": 53, "1.25 eV": 39, "1.5 eV": 31, "2 eV": 15, "3 eV": 25, "5 eV": 10}, "plasmonic_quality_−ε1/ε2_at_633_nm": 0.14, "colour_CIELAB": {"L*": 75, "a*": 2, "b*": -8, "C*": 8}, "sunlight_absorbed_by_an_opaque_piece_percent": 39, "daylight_through_a_10_nm_film_percent": 23, "width_of_hyperbolic_range_eV": 0.0, "absorption_of_a_small_sphere_in_water_um2_per_um3": {"400 to 700 nm": 9.8, "700 to 1350 nm": 4.0}, "mean_interband_ε2_from_800_to_2500_nm": 37}, "ground_state": {"method": "r²SCAN", "program": "dft", "energy_above_hull_meV_per_atom": 0, "magnetic_order": "none"}, "notes_on_the_results": {"notes": ["The free electrons' plasma energy is 5.38 eV (5.6 along a, 5.2 along b and 5.2 along c). The mean ε₁ first rises through zero at 0.75 eV, but with an ε₂ of 39 that is too damped to count as a plasmon. The lowest zero that is sharp, or has little loss, is the plasmon at 9.93 eV.", "Up to 8 eV, the mean ε₂ of the transitions between bands has local peaks of 53 at 1.0 eV and 30 at 2.6 eV. It is already over 1 at 0.3 eV, the lowest energy that is looked at, so no onset is given. A clear window, in which it stays under 1 just above the plasmon, is looked for only where the plasmon lies under 5 eV.", "Between 0.5 and 5 eV, a small sphere of it in water absorbs with its most prominent peak at 2.02 eV, where its cross-section for each volume is 13 μm² per μm³ and ε is 0.21 + 15i for the polarisation that absorbs most. By 5 eV that cross-section has risen further, to 42. The sphere's plasmon needs ε₁ near −3.5 and a small ε₂.", "From 0.93 eV to 0.99 eV, ε₁ is negative for one polarisation and positive for another, and that is the widest of several such stretches. But to count as hyperbolic it has to be larger in size than ε₂ in both, and no such range is 0.05 eV wide. Within that stretch it comes nearest at 0.96 eV, where ε is 2.3 + 58i along a, 0.00 + 56i along b and −2.7 + 56i along c."]}, "run_times": {"this_property": ["r²SCAN single point with independent-particle optics (16 atoms, 240 k-points, 120-point k-mesh for the optics, 287 bands, k·p interpolation between the k-points): 7.3 min on 4 vCPUs (Intel Xeon)."]}}